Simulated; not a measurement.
{"material": "A free film of tetragonal (P4₂/nmc) Hf0.5Zr0.5O2 with (101) faces, 6 layers of cations thick, at its crystal's own lattice, bare, doped with 1 × (1 Ca for Hf and 1 O vacancy) in the cell", "series": ["A free film of tetragonal (P4₂/nmc) Hf0.5Zr0.5O2 with (101) faces, 6 layers of cations thick, at its crystal's own lattice, bare, doped with 1 × (a dopant's neutral group) in the cell. What changes is the dopant.", "A free film of a compound in the phase tetragonal (P4₂/nmc) with (101) faces, 6 layers of cations thick, at its crystal's own lattice, bare, doped with 1 × (1 Ca for the host's cation and 1 O vacancy) in the cell. What changes is the compound.", "A free film of Hf0.5Zr0.5O2, 6 layers of cations thick, with 4 in each, at its crystal's own lattice, doped with 1 × (1 Ca for Hf and 1 O vacancy) in the cell. What changes is the phase and its face."], "method": "Plane-wave PAW DFT in VASP 6.6.1, with static nuclei and a 600 eV cutoff, on a neutral periodic film of Zr12Hf11CaO47 with 14 Å of vacuum and a dipole correction. It was cut from the crystal's r²SCAN+rVV10 structure (indexed on a cell of 3.580, 3.580 and 5.181 Å at 90.0°, 90.0° and 90.0°), with a face of 7.159 × 7.243 Å at 60.4°. Hf and Zr fill alternate planes, which cross the film. Energies are on a 1×2 k-mesh that is shifted off Γ. Levels are on a 2×2 one with Γ, which can miss a band's edge, and so are HSE06's energies, as differences from r²SCAN+rVV10's. One-shot HSE06 is HSE06's energy and levels on r²SCAN+rVV10's orbitals, without self-consistency. There is no vibrational energy, substrate or electrode. The cell has 24 cation sites, 4 in each layer, so the dopants aren't dilute. At each depth the learned potential PET-MAD, with an electrostatic term of ours, searched their sites and surroundings, from the undoped film's r²SCAN+rVV10 structure. The dopants stay in the named layers of cations, or for an anion beside them, and anything that only balances their charge may lie about a layer further. The middle is only 2 layers under a face's, so it isn't the bulk. It is both central layers, which dopants may share, so the sign of the vacuum's step there can depend on which the search took. A dopant may also take a Zr's place, and that Zr then takes a nearby Hf's in its layer. r²SCAN+rVV10 relaxed the lowest few, with every atom free and steps from PET-MAD, and the other functionals' values are single points on the lowest that keeps the phase, or failing that the lowest. For the solution energy the undoped film takes up 1 cation of rock-salt CaO and gives off 1 cation of monoclinic HfO2. By our own mark, a doped film keeps its phase if the bonds of the half of its cations that lie furthest from the dopants are, as vectors, within 0.16 Å of the undoped film's on average.", "known_errors": ["r²SCAN+rVV10's segregation energies, against 4 estimated from annealed surfaces (Y in ZrO2 and Al2O3, Ca in MgO and Mg in Al2O3): 143% off on average (our mark is 50%), and 3 are too large in size; 4 of 4 have the right sign. This missed our marks. Their trends across dopants, and the solution energies, are unchecked.", "The crystals' ionisation energies in HSE06, one-shot or self-consistent, against 9 from photoemission on oxides and GaN: 7% off on average (our mark is 10%), and 3 are too large in size; the changes between them are 71% off (mark 50%), and 24 of 27 go the right way. This missed our marks.", "A search with twice the effort, from another seed, found a lower form, by over 0.05 eV a cell, in 3 of 35 of the dopants' depths that keep their phase. The largest gain was 1.05 eV a cell, or 70% of their mean solution energy.", "In PBEsol, Quantum ESPRESSO's energies for each area differ from VASP's by 1.1% on average, in 82 of our bare films.", "On average over the 306 of our bare Hf0.5Zr0.5O2 films that had both, one-shot HSE06 differs from self-consistent HSE06 by 0.2% in the energy for each area, +0.05 eV (+0.6%) in the ionisation energy and +0.13 eV (+2.4%) in the gap.", "A dopant's own empty level may be further off. One-shot gaps are wider than self-consistent ones by 10% in TiO2, 32% in CeO2, and within 5% of them in our other compounds that had both.", "A doped film often has several nearly tied forms, and which is lowest can change the vacuum's step by 1 eV, or as much as its whole size."], "doubts": ["Some of these results are doubtful; see the notes after them."], "thickness_at_the_crystal's_density_nm": 1.77, "segregation_energy_eV_per_Ca": {"about": "The film's energy with the dopants there, over that with them in its middle.", "in the top layer": {"r²SCAN+rVV10": -1.468, "r²SCAN": -1.39, "PBEsol": -1.347, "LDA": -1.433, "one-shot HSE06": -1.431, "methods_agree_on_the_sign": "yes"}, "in the second layer": {"r²SCAN+rVV10": -0.859, "r²SCAN": -0.843, "PBEsol": -0.823, "LDA": -0.878, "one-shot HSE06": -0.865, "methods_agree_on_the_sign": "yes"}}, "about_the_edges": "Against the vacuum beside each face. The film's own edges are its last filled and first empty levels, wherever in the film they lie.", "the_undoped_film's_own_edges_eV": {"r²SCAN+rVV10": {"top": {"ionisation_energy": 7.13, "electron_affinity": 2.75}, "bottom": {"ionisation_energy": 7.14, "electron_affinity": 2.77}, "gap": 4.37}, "one-shot HSE06": {"top": {"ionisation_energy": 7.87, "electron_affinity": 2.24}, "bottom": {"ionisation_energy": 7.89, "electron_affinity": 2.26}, "gap": 5.63}}, "about_the_sites": "Coordinations are Hoppe's effective ones, with their weighted bond lengths, and charges are Bader's. A vacancy's place is the undoped film's O site that is left over when the others are paired with the doped film's anions. Those often move so that two or more sites share the vacancy, and another of them, a few Å away, could then as well have been given.", "with_the_dopants": {"in the top layer": {"search": "PET-MAD relaxed 580 starts, of which 129 left the phase, and r²SCAN+rVV10 relaxed 4. Of PET-MAD's starts, 8 came from the forms that like dopants or hosts take. The others ended -0.45 (out of the phase), -0.37 (out of the phase) and +0.00 eV from this one.", "r²SCAN+rVV10_change_in_the_bonds_far_from_them_A": 0.01, "that_change_in_each_layer_from_the_top_A": [0.48, 0.26, 0.08, 0.02, 0.01, 0.01], "solution_energy_eV_per_Ca": {"r²SCAN+rVV10": -1.481, "r²SCAN": -1.55, "PBEsol": -1.449, "LDA": -1.388, "one-shot HSE06": -1.674, "methods_agree_on_the_sign": "yes"}, "change_from_the_undoped_film_in_the_top's_vacuum_over_the_bottom's_eV": {"r²SCAN+rVV10": -0.48, "r²SCAN": -0.48, "PBEsol": -0.49, "LDA": -0.49}, "the_film's_own_edges_eV": {"r²SCAN+rVV10": {"top": {"ionisation_energy": 6.49, "electron_affinity": 2.26}, "bottom": {"ionisation_energy": 6.99, "electron_affinity": 2.76}, "gap": 4.23}, "one-shot HSE06": {"top": {"ionisation_energy": 7.26, "electron_affinity": 1.75}, "bottom": {"ionisation_energy": 7.76, "electron_affinity": 2.25}, "gap": 5.5}}, "r²SCAN+rVV10_sites": [{"what": "Ca", "depth_under_the_top_layer_A": -0.01, "coordination": 6.6, "bond_A": 2.409, "bader_charge_e": 1.62}, {"what": "O vacancy", "depth_under_the_top_layer_A": 0.7, "distances_to_those_before_A": [4.03]}]}, "in the second layer": {"search": "PET-MAD relaxed 584 starts, of which 151 left the phase, and r²SCAN+rVV10 relaxed 4. Of PET-MAD's starts, 12 came from the forms that like dopants or hosts take. The others ended -0.25 (out of the phase), +0.17 and +0.17 eV from this one.", "r²SCAN+rVV10_change_in_the_bonds_far_from_them_A": 0.03, "that_change_in_each_layer_from_the_top_A": [0.52, 0.35, 0.13, 0.05, 0.02, 0.01], "solution_energy_eV_per_Ca": {"r²SCAN+rVV10": -0.872, "r²SCAN": -1.003, "PBEsol": -0.925, "LDA": -0.834, "one-shot HSE06": -1.108, "methods_agree_on_the_sign": "yes"}, "change_from_the_undoped_film_in_the_top's_vacuum_over_the_bottom's_eV": {"r²SCAN+rVV10": -0.91, "r²SCAN": -0.91, "PBEsol": -0.85, "LDA": -0.85}, "the_film's_own_edges_eV": {"r²SCAN+rVV10": {"top": {"ionisation_energy": 6.21, "electron_affinity": 1.97}, "bottom": {"ionisation_energy": 7.14, "electron_affinity": 2.9}, "gap": 4.24}, "one-shot HSE06": {"top": {"ionisation_energy": 6.95, "electron_affinity": 1.53}, "bottom": {"ionisation_energy": 7.89, "electron_affinity": 2.46}, "gap": 5.43}}, "r²SCAN+rVV10_sites": [{"what": "Ca", "depth_under_the_top_layer_A": 2.88, "coordination": 7.8, "bond_A": 2.387, "bader_charge_e": 1.6}, {"what": "O vacancy", "depth_under_the_top_layer_A": 0.7, "distances_to_those_before_A": [4.02]}]}, "in the middle": {"search": "PET-MAD relaxed 618 starts, of which 524 left the phase, and r²SCAN+rVV10 relaxed 4. Of PET-MAD's starts, 10 came from the forms that like dopants or hosts take. The others ended -0.30 (out of the phase), -0.12 (out of the phase) and +0.17 eV from this one.", "r²SCAN+rVV10_change_in_the_bonds_far_from_them_A": 0.14, "that_change_in_each_layer_from_the_top_A": [0.37, 0.52, 0.39, 0.14, 0.06, 0.06], "solution_energy_eV_per_Ca": {"r²SCAN+rVV10": -0.012, "r²SCAN": -0.16, "PBEsol": -0.103, "LDA": 0.045, "one-shot HSE06": -0.243, "methods_agree_on_the_sign": "no"}, "change_from_the_undoped_film_in_the_top's_vacuum_over_the_bottom's_eV": {"r²SCAN+rVV10": -0.31, "r²SCAN": -0.31, "PBEsol": -0.28, "LDA": -0.29}, "the_film's_own_edges_eV": {"r²SCAN+rVV10": {"top": {"ionisation_energy": 6.81, "electron_affinity": 2.52}, "bottom": {"ionisation_energy": 7.15, "electron_affinity": 2.86}, "gap": 4.29}, "one-shot HSE06": {"top": {"ionisation_energy": 7.56, "electron_affinity": 2.04}, "bottom": {"ionisation_energy": 7.89, "electron_affinity": 2.37}, "gap": 5.52}}, "r²SCAN+rVV10_sites": [{"what": "Ca", "depth_under_the_top_layer_A": 5.8, "coordination": 7.7, "bond_A": 2.391, "bader_charge_e": 1.6}, {"what": "O vacancy", "depth_under_the_top_layer_A": 3.53, "distances_to_those_before_A": [4.08]}]}}, "r²SCAN+rVV10_structure_with_the_dopants_in_the_top_layer": {"cell_A": [[7.159, 0.0, 0.0], [3.58, 6.297, 0.0], [0.0, 0.0, 30.5]], "fractional_positions": {"O": "0.1190 0.2638 0.7700; 0.0602 0.7914 0.7591; 0.6477 0.7922 0.7580; 0.6505 0.1940 0.7575; 0.2699 0.9511 0.7157; 0.2835 0.4066 0.7112; 0.8079 0.4145 0.7106; 0.9348 0.6646 0.6754; 0.4916 0.0490 0.6702; 0.9460 0.0652 0.6681; 0.4382 0.6177 0.6657; 0.0989 0.2954 0.6292; 0.5971 0.2818 0.6224; 0.6497 0.7258 0.6139; 0.1225 0.7408 0.6127; 0.2799 0.9610 0.5771; 0.7683 0.9552 0.5707; 0.8010 0.3870 0.5675; 0.2929 0.3980 0.5662; 0.4344 0.6216 0.5276; 0.9331 0.6172 0.5264; 0.9804 0.0516 0.5172; 0.4647 0.0570 0.5167; 0.6089 0.2818 0.4785; 0.1055 0.2809 0.4781; 0.1370 0.7153 0.4697; 0.6346 0.7187 0.4695; 0.7727 0.9456 0.4308; 0.2728 0.9437 0.4304; 0.3082 0.3788 0.4207; 0.8061 0.3802 0.4206; 0.9450 0.6035 0.3817; 0.4442 0.6034 0.3815; 0.9721 0.0463 0.3735; 0.4723 0.0456 0.3734; 0.1103 0.2698 0.3330; 0.6103 0.2697 0.3330; 0.6412 0.7092 0.3249; 0.1418 0.7097 0.3249; 0.7811 0.9297 0.2871; 0.2813 0.9306 0.2868; 0.3086 0.3728 0.2790; 0.8088 0.3728 0.2789; 0.4471 0.5968 0.2363; 0.9475 0.5963 0.2363; 0.9750 0.0416 0.2301; 0.4767 0.0419 0.2300", "Zr": "0.9579 0.5866 0.7407; 0.9592 0.1059 0.7402; 0.2828 0.9278 0.6467; 0.7803 0.9307 0.6375; 0.1180 0.2524 0.5467; 0.6100 0.2632 0.5463; 0.9538 0.5791 0.4502; 0.4550 0.5802 0.4496; 0.7929 0.9051 0.3545; 0.2923 0.9054 0.3542; 0.1299 0.2291 0.2599; 0.6305 0.2275 0.2599", "Ca": "0.4507 0.5974 0.7405", "Hf": "0.4324 0.1018 0.7391; 0.2717 0.4480 0.6451; 0.7695 0.4277 0.6441; 0.6129 0.7609 0.5463; 0.1134 0.7541 0.5449; 0.9538 0.0841 0.4497; 0.4527 0.0826 0.4493; 0.2899 0.4104 0.3525; 0.7900 0.4101 0.3523; 0.6244 0.7426 0.2572; 0.1245 0.7425 0.2572"}}, "notes_on_the_results": {"doubts": ["The film with the dopants in the top layer is only metastable. Another, in which the bonds far from them change by 0.48 Å, lies 0.45 eV a cell lower in r²SCAN+rVV10. No barrier towards the lower film was calculated, so this one may only rest on a shoulder on the way there.", "The film with the dopants in the second layer is only metastable. Another, in which the bonds far from them change by 0.48 Å, lies 0.25 eV a cell lower in r²SCAN+rVV10. No barrier towards the lower film was calculated, so this one may only rest on a shoulder on the way there.", "The film with the dopants in the middle is only metastable. Another, in which the bonds far from them change by 0.54 Å, lies 0.30 eV a cell lower in r²SCAN+rVV10. No barrier towards the lower film was calculated, so this one may only rest on a shoulder on the way there.", "With the dopants in the middle, the bonds of a face's layer change by 0.37 Å, though the film passes our mark, so the values that count from it include that rearrangement.", "The undoped film may have such a lower form too, whether or not its own record has found one, so this doesn't show that the dopants cause it."]}, "run_times": ["a crystal's r²SCAN+rVV10 relaxation in VASP, with steps from PET-MAD, 2 runs (12 atoms): 246 to 473 s each on 16 vCPUs (AMD EPYC).", "a search of the faces with the learned potential PET-MAD, 2 runs (72 atoms): 333 to 535 s each on 16 vCPUs (AMD EPYC).", "a film's r²SCAN+rVV10 relaxation in VASP, with steps from PET-MAD, 17 runs (71 to 72 atoms): 917 to 2,438 s each on 16 vCPUs (AMD EPYC, Intel Xeon).", "a search of the dopants' sites with the learned potential PET-MAD, 12 runs (71 atoms): 309 to 516 s each on 32 vCPUs (AMD EPYC, Intel Xeon).", "a search of the dopants' sites with the learned potential PET-MAD, 6 runs (71 atoms): 28 to 197 s each on 8 vCPUs (AMD EPYC).", "a film's single points in VASP, in r²SCAN+rVV10, r²SCAN, PBEsol and the LDA, with Bader's charges by critic2, 4 runs (71 to 72 atoms): 1,402 to 1,910 s each on 16 vCPUs (AMD EPYC).", "a film's one-shot HSE06 single point in VASP, after one in r²SCAN+rVV10, 4 runs (71 to 72 atoms): 1,169 to 2,147 s each on 32 vCPUs (AMD EPYC).", "a crystal's single points in VASP, in r²SCAN+rVV10, r²SCAN, PBEsol and the LDA, with Bader's charges by critic2, 2 runs (2 to 12 atoms): 56 to 261 s each on 8 vCPUs (AMD EPYC).", "a crystal's one-shot HSE06 single point in VASP, after one in r²SCAN+rVV10, 3 runs (2 to 12 atoms): 34 to 313 s each on 8 vCPUs (AMD EPYC).", "a crystal's r²SCAN+rVV10 relaxation in VASP, with steps from PET-MAD (2 atoms): 96 s on 8 vCPUs (AMD EPYC).", "a crystal's single points in VASP, in r²SCAN+rVV10, r²SCAN, PBEsol and the LDA, with Bader's charges by critic2 (12 atoms): 176 s on 16 vCPUs (AMD EPYC)."]}